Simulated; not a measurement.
{"step": "CHNH2* → CHNH* + H*", "face": "NiSi(111)", "about": "Part of a network of reactions for the thermal atomic layer deposition of NiSi on itself. The slab was cut from the crystal at rev-vdW-DF2's lattice (a = 5.156, b = 3.364, c = 5.600 Å), and is 8.2 Å thick, with its lowest 57% of atoms held and Ni and Si outermost. In rev-vdW-DF2 it had the lowest surface energy, by only 1 to 3%, of 39 endings of 9 low-index faces that aren't polar, each in its smallest cell, at chemical potentials midway between those of the film's equilibria with its two neighbouring solids. In rev-vdW-DF2's tests of this slab with Cl, CO and an adatom, a finer k-mesh than the energies' moved an energy of adsorption by up to 0.01 eV (0.8%), a wider cell (where the site was the same) by 0.009 eV (0.7%), and more held layers by 0.03 eV (2.3%), where the percentages are of those energies' mean size.", "method": "Plane-wave PAW DFT in our DFT code. rev-vdW-DF2 made the structures and vibrations, from starts that learned potentials proposed, and r²SCAN+rVV10, optB88-vdW and RPBE are single points on those structures. optB88-vdW is close kin to rev-vdW-DF2, so their agreement shows little, and RPBE has no dispersion, so it binds large fragments too weakly. A star marks what is adsorbed. Each fragment is alone in its cell on a clean face, where a film that grows is crowded and rough. Energies are electronic, with no zero-point energy unless they say so. The slab is Ni42Si48, with its lowest 51 atoms held, in a cell of 1.16 nm² by 22.5 Å, with a dipole correction. Its k-mesh is 2×2 shifted for structures and 3×3 shifted for energies, which are extrapolated from a Gaussian smearing of 0.2 eV. Each energy had a search for lower electronic states. rev-vdW-DF2's also tested for a magnet, and the other methods have spin only where it found one. Wavenumbers are with the slab held still, so by the reduced mass the stretch of a bond to one of its atoms is too low, by up to about half where that atom is much the lighter. Reactants and products are each at their lowest found, and apart, from runs that aren't among those timed here. Atoms count as bonded within 1.22 times the sum of their covalent radii plus 0.1 Å, and hollows of different stacking aren't told apart.", "search": "The learned potential PET-MAD began 18 scans and 40 guesses with the bonds half made, and refined the lowest, which it also tried at 24 other places. Another learned potential climbed from 32 copies of the lowest tops. DFT tried 3 of the lowest paths, and a lower one may exist. Moves between sites and conformers are taken to be faster than the step. One calculator jumped between all these structures, which is the likely cause of any warning on its trajectory's energy.", "known_errors": ["Against 15 barriers of small molecules on Ru, Rh, Ir and NiAl, derived from measurements (three are those of functionals that match molecular beams, one of them RPBE), the mean absolute error was 0.41 eV (46% of the mean size) in rev-vdW-DF2, 0.50 (55%) in r²SCAN+rVV10, 0.35 (39%) in optB88-vdW and 0.16 (18%) in RPBE. On average rev-vdW-DF2 put the 7 from the gas 0.56 eV (77%) too low, the 5 splittings on the surface 0.29 eV (31%) too low and the 3 recombinations 0.28 eV (22%) too high. In rev-vdW-DF2, 29 differences between them of over 0.2 eV (0.87 on average) were 58% off, and 86% had the right sign. So rev-vdW-DF2 missed our pass mark (0.2 eV and 25%, with differences under 50% off and 85% right in sign). RPBE met it. Trends between faces are barely tested. No measured case had a halogen, a precursor or a large ligand, or was on Mo or a silicide.", "A random 162 steps were searched again on PET-MAD alone, about three times as hard and from another seed. In rev-vdW-DF2 its top was over 0.1 eV lower (about 14% of a typical barrier) in 24, and that much higher in 11. Only 10 of the lower ones were converged saddles that lead to the products, and those were at most 0.5 eV lower.", "As a test of the program alone, VASP made r²SCAN+rVV10 single points on the same structures for 1099 steps of smaller fragments without spin. Its barriers differed from our DFT code's by a mean 0.004 eV (0.6% of their mean size), and by at most 0.03."], "outcome": "The top is a saddle that was converged on DFT's forces, with a negative curvature along its mode. DFT relaxations from its two sides gave the structures before and after it. Those could stop at 0.05 eV/Å, so either may be a shelf and no true minimum.", "top_above_the_reactants_eV": {"rev-vdW-DF2": 1.0, "r²SCAN+rVV10": 1.07, "optB88-vdW": 1.04, "RPBE": 1.06, "range": "0.07 eV, 7% of their mean size (0.07 eV without RPBE)"}, "reaction_energy_eV": {"rev-vdW-DF2": -0.34, "r²SCAN+rVV10": -0.37, "optB88-vdW": -0.38, "RPBE": -0.2, "range": "0.18 eV, 56% of their mean size (0.04 eV without RPBE)", "signs": "agree"}, "rates": {"about": "By transition-state theory, at kT/h over the highest in free energy of the top and the two sides, with no tunnelling, diffusion or count of equivalent paths. Where two fragments meet, a constant is per site, and is to be multiplied by both coverages. The adsorbate's atoms vibrate harmonically on a rigid slab, with imaginary modes and those under 50 cm⁻¹ raised to that, which understates the entropy of what is loosely bound.", "°C": [200, 300, 400], "forward": {"rev-vdW-DF2_zero_point_change_to_the_top_eV": -0.23, "rev-vdW-DF2_prefactor_over_the_top_at_300_°C_per_s": "8.3e+12", "log10_rate_constant_per_s": {"rev-vdW-DF2": [4.6, 6.1, 7.2], "r²SCAN+rVV10": [3.9, 5.5, 6.7], "optB88-vdW": [4.2, 5.8, 6.9], "RPBE": [4.0, 5.6, 6.8], "range": [0.7, 0.6, 0.5], "range_without_RPBE": [0.7, 0.6, 0.5]}}, "backward": {"rev-vdW-DF2_zero_point_change_to_the_top_eV": -0.09, "rev-vdW-DF2_prefactor_over_the_top_at_300_°C_per_s": "1.1e+13", "log10_rate_constant_per_s": {"rev-vdW-DF2": [-0.3, 2.1, 3.7], "r²SCAN+rVV10": [-1.4, 1.2, 3.0], "optB88-vdW": [-1.2, 1.3, 3.1], "RPBE": [0.5, 2.7, 4.3], "range": [1.9, 1.5, 1.3], "range_without_RPBE": [1.1, 0.9, 0.7]}}}, "in_rev-vdW-DF2": {"apart": {"CHNH2*": "C to 2 Si; N to 1 Si", "CHNH*": "C to 2 Si; N to 1 Ni and 1 Si", "H*": "H to 1 Si"}, "along_the_path": {"before": {"eV_against_the_top_on_the_structures_mesh": -1.01, "parting_N3–H4_Å": 1.03, "bonded": "C to 2 Si; N to 1 Si"}, "top": {"eV_against_the_top_on_the_structures_mesh": 0.0, "parting_N3–H4_Å": 1.48, "bonded": "C to 2 Si; N to 1 Si; H to 1 Ni"}, "after": {"eV_against_the_top_on_the_structures_mesh": -0.41, "parting_N3–H4_Å": 2.5, "bonded": "C to 2 Si; N to 1 Si; H to 1 Ni"}}, "at_the_top": {"bonds_to_the_slab_Å": {"C1–Si(s)": [1.94, 1.99], "N3–Si(s)": [1.86], "H4–Ni(s)": [1.68]}, "own_bonds_Å": {"C1–H2": 1.1, "C1–N3": 1.47, "N3–H5": 1.03}, "bader_charge_e": -1.62, "bader_charges_e": {"C1": -0.86, "H2": 0.05, "N3": -1.28, "H4": 0.09, "H5": 0.39}, "work_function_eV": {"clean": 4.92, "with_it": 4.34}, "d_band_centre_of_the_bonded_atoms_when_clean_eV": -2.02, "largest_move_of_a_slab_atom_Å": 0.24, "wavenumbers_cm-1": "1057i 306 325 441 487 563 628 839 863 933 1085 1121 1243 2983 3374", "structure_Å": "C1 0.00 0.00 1.07; H2 -0.52 -0.35 1.97; N3 1.23 0.75 1.40; H4 2.27 -0.26 1.11; H5 1.23 1.20 2.32; Si(s) -1.11 0.85 -0.27; Si(s) 0.65 -1.36 -0.23; Si(s) 2.06 1.45 -0.10; Ni(s) 2.88 -0.85 -0.34"}}, "run_times": ["a search for a fragment's poses with the learned potential PET-MAD (95 atoms): 216 s on 16 vCPUs (AMD EPYC).", "a search for a step's saddles with the learned potential PET-MAD (95 atoms): 1,183 s on 16 vCPUs (AMD EPYC).", "rev-vdW-DF2 search for a saddle and its ends in our DFT code, with the learned potential PET-MAD choosing the steps (95 atoms): 917 s on 16 vCPUs (AMD EPYC).", "rev-vdW-DF2 relaxation of a slab in our DFT code (90 atoms): 40 s on 16 vCPUs (AMD EPYC).", "rev-vdW-DF2 single point on a slab in our DFT code, with a search for lower electronic states, 3 runs (90 to 95 atoms): 17 to 365 s each on 16 vCPUs (AMD EPYC).", "r²SCAN+rVV10 single point on a slab in our DFT code, with a search for lower electronic states, 2 runs (90 to 95 atoms): 106 to 212 s each on 16 vCPUs (AMD EPYC).", "optB88-vdW single point on a slab in our DFT code, with a search for lower electronic states, 2 runs (90 to 95 atoms): 37 to 95 s each on 16 vCPUs (AMD EPYC).", "RPBE single point on a slab in our DFT code, with a search for lower electronic states, 2 runs (90 to 95 atoms): 27 to 61 s each on 16 vCPUs (AMD EPYC).", "searches for saddles and their ends with a learned potential, and not DFT (95 atoms): 6 s on one shared H100.", "rev-vdW-DF2 force constants of an adsorbate by finite differences in our DFT code (95 atoms): 571 s on 16 vCPUs (AMD EPYC)."]}